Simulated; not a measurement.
{"formula": "MgSnO3", "space_group": "Pnma", "property": "relaxed structure and formation energy", "method": {"name": "r²SCAN", "program": "dft", "known_error": "On oxides and halides in our tests, it missed measured formation enthalpies by 0.07 eV per atom and volumes by 1% on average. Its competing phases and elements may have used any of our builds. Put on one zero, their energies agreed within 0.13 meV per atom in nine of ten, but about one magnetic run in fifty ended in another state."}, "notes": ["A learned potential took the relaxation's first steps, and DFT finished it. No distortion of lower symmetry was looked for, except any that an order of spins or orbitals brings, so the crystal may be unstable against one.", "The values with spin–orbit coupling rest on a further run, with no atom moved. All the others leave it out.", "The hull is built from a list of measured and predicted phases of these elements, in the same method. Most of those were relaxed by a learned potential and then loosely by DFT, which in a few left the potential's cell as it was.", "A label such as O1 counts that element's sites, in the structure's order.", "The formation energy is relative to hcp Mg, grey Sn and O₂ molecules.", "The relaxed crystal is itself among the listed phases, one from the Materials Project.", "The gap in r²SCAN is typically 20 to 30% too narrow, by our tests."], "structure": {"cell": {"a": 5.398, "b": 7.73, "c": 5.259}, "sites": [["Mg", "4c", 0.0432, 0.25, 0.5001], ["Sn", "4a", 0, 0, 0], ["O", "4c", 0.4159, 0.25, 0.366], ["O", "8d", 0.1773, 0.5711, 0.3282]], "relaxed_in": "r²SCAN", "before_relaxation": {"source": "a calculated one from the Alexandria database", "space_group": "Pnma", "cell": {"a": 5.454, "b": 7.839, "c": 5.338}, "sites": [["Mg", "4c", 0.0417, 0.25, 0.4986], ["Sn", "4a", 0, 0, 0], ["O", "4c", 0.4128, 0.25, 0.3657], ["O", "8d", 0.1764, 0.5716, 0.3288]]}}, "values": {"formation_energy_eV_per_atom": -2.244, "energy_above_hull_meV_per_atom": 74, "cohesive_energy_eV_per_atom": 4.94, "band_gap_eV": 3.04, "gap_is_direct": false, "least_direct_gap_eV": 3.06, "density_g_per_cm3": 5.78, "volume_Å3_per_atom": 10.97, "magnetic_order": "none", "formation_energy_with_spin_orbit_eV_per_atom": -2.24, "band_gap_with_spin_orbit_eV": 3.04, "least_direct_gap_with_spin_orbit_eV": 3.06, "dimensions_of_bonding": 3, "is_polar": false, "nearest_neighbours_Å": {"Mg–O": 2.04, "Sn–O": 2.04}, "neighbours": {"Mg": "8 O (4 at 2.04 to 2.13 and 4 at 2.68 to 2.74 Å)", "Sn": "6 O (2 at 2.04, 2 at 2.05 and 2 at 2.11 Å) [SnO₆ octahedron, angles 85 to 95°]", "O1": "2 Mg at 2.04 and 2.13 Å and 2 Sn at 2.11 Å", "O2": "3 Mg (1 at 2.04, 1 at 2.68 and 1 at 2.74 Å) and 2 Sn at 2.04 and 2.05 Å"}, "shortest_distances_of_other_pairs_Å": {"Mg–Sn": 3.13, "Mg–Mg": 3.77, "Sn–Sn": 3.77}, "lowest_mixture_of_other_formulas": [{"formula": "Mg2SnO4", "space_group": "P4_122", "share_of_atoms": 0.7, "formation_energy_eV_per_atom": -2.511, "structure_is_from": "Alexandria"}, {"formula": "SnO2", "space_group": "P4_2/mnm", "share_of_atoms": 0.3, "formation_energy_eV_per_atom": -1.869, "structure_is_from": "the Materials Project"}], "energy_above_that_mixture_meV_per_atom": 74}, "measured": ["Measured on MgSnO3 (phase not stated): optical gap 3.38 eV (film, direct allowed, spray-deposited from 1:1 Mg:Sn solution, annealed at 500 C, Tauc plot)."], "notes_on_the_results": {"notes": ["Through its 8 O, Mg shares faces with 2 Sn, edges with 4 Mg and 4 Sn, and corners with 6 Mg and 2 Sn. Through its 6 O, Sn shares faces with 2 Mg, edges with 4 Mg, and corners with 2 Mg and 6 Sn (Sn–O–Sn 133 to 134°).", "Another structure of this formula, one from the Materials Project in space group R-3, lies 65 meV per atom below the crystal. That structure has a formation energy of −2.309 eV per atom and 11.3 Å³ per atom, and is listed with 10 atoms in its primitive cell. On its own mesh of k-points, that structure's gap is 3.5 eV in r²SCAN.", "No moments survive from a start with parallel spins.", "The band gap is indirect, from a point near k = (0.38, 0, 0) to Γ. The least direct gap lies at Γ. Here k is in the reciprocal axes of the conventional cell."]}, "run_times": {"relaxation_and_ground_state": ["The learned potential PET-MAD, first guess at the structure, which DFT may not use (20 atoms): 14 s on 4 vCPUs (AMD EPYC).", "r²SCAN single point, 2 runs (20 atoms): 20 s (36 k-points, spin-polarised) and 28 s (200 k-points) on 4 vCPUs (AMD EPYC).", "r²SCAN relaxation (20 atoms, 36 k-points, 5 steps): 13 s on 4 vCPUs (AMD EPYC).", "r²SCAN single point with band energies (20 atoms, 36 k-points, bands at 72 k-points): 8 s on 16 vCPUs (AMD EPYC).", "r²SCAN single point with band energies (20 atoms, 36 k-points, bands at 16 k-points): 9 s on 4 vCPUs (AMD EPYC).", "r²SCAN single point (20 atoms, 36 k-points): 7 s on 4 vCPUs (AMD EPYC).", "r²SCAN+SOC single point with band energies, 2 runs (20 atoms, 36 k-points, bands at 15 k-points): 9 to 12 s each on 16 vCPUs (AMD EPYC).", "Together these used 14 vCPU-minutes."]}}